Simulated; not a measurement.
{"material": "amorphous SiO₂/largely crystalline HfO₂ with an oxide layer of 50% Li and 50% Mg", "family": "dipole layers between amorphous silica and largely crystalline hafnia", "design": {"dopant": "Li", "codopant": "Mg", "share": 50}, "added_cations_1e14_per_cm2": {"Li": 3.63, "Mg": 3.63}, "method": "Learned potentials made this structure. NEP89 quenched the two films, and PET-MAD relaxed them, and then, with every mass set to 25 u, melted the middle of the stack at 5000 K, held it at 3200 K for 4.5 ps, cooled it to 1400 K in 9 ps and then to 100 K, and relaxed it. r²SCAN at 500 eV (PAW, Γ point, dipole correction) then relaxed it for up to 12 steps, towards 0.12 eV/Å. Atoms tagged 0 stayed where the potentials put them, and those tagged 2 moved as one body. The undoped stacks' and crystalline oxides' values were calculated beforehand in the DFT code, with the same PAW files. A threshold shift is the vacuum step of a blank, which is the same stack with a layer of HfO₂, less this stack's.", "check_against_measurements": "This method missed its check: for six elements, differences between mean shifts were 0.32 V off, where 0.25 was allowed and predicting no change gives 0.44. That supports a large change's direction, and not its size. The other quantities are unchecked. No measured shift was compared for Li.", "limits": "There is no silicon channel, gate metal or fixed charge, and the layer was put at the interface by hand. The potentials have no explicit long-range electrostatics. PET-MAD's energies favour large dipoles more than r²SCAN's do, so it probably exaggerates differences between layers. The slab's free faces can set its gap. The melt's height is fixed by an assumed volume for each oxide, which the added thickness mostly repeats.", "note": "This is one small glass. Its step scatters from glass to glass by 0.6 to 1.2 V, depending on the layer, so only the mean of many is a prediction. A state's shares are as the DFT code divides it among the atoms, and another division would give other shares.", "zero_of_the_shifts": "The blank only adds HfO₂ to HfO₂, which should shift nothing, yet its vacuum step lies 0.26 ± 0.05 V from that of the stack with no layer, for an unknown cause. So the zero of these shifts is unsure by about that much, and those from the blank were mostly more negative than the measured ones.", "threshold_shift_of_all_cells_V": {"mean": -0.678, "standard_error": 0.085, "cells": 128, "mean_from_the_stack_with_no_layer": -0.414}, "r2SCAN": {"vacuum_step_hafnia_less_silica_eV": -1.909, "slab_gap_eV": 3.239, "highest_filled_state_shares": {"Si": 0.0, "O": 0.94, "Hf": 0.0, "Mg": 0.06, "Li": 0.0}, "lowest_empty_state_shares": {"Si": 0.0, "O": 0.4, "Hf": 0.6, "Mg": 0.0, "Li": 0.0}, "threshold_shift_V": 0.304, "largest_force_left_eV_per_angstrom": 0.087, "dopants": {"Li": {"effective_coordination_number": 3.31, "oxygen_bond_angstrom": 1.987, "share_of_its_oxygens_on_Si": 0.6, "share_of_its_oxygens_on_Hf": 0.6}, "Mg": {"effective_coordination_number": 3.67, "oxygen_bond_angstrom": 1.935, "share_of_its_oxygens_on_Si": 0.75, "share_of_its_oxygens_on_Hf": 0.25}}, "Si_O_Si_bridges": 42, "oxygens_on_one_Si": 12, "O_O_bonds": 0}, "structure_from_the_learned_potentials": {"cell_angstrom": [10.5, 10.5, 28.0], "elements": "Si Si O O Si O O Si O Si Si Si O O O O Si Si O O O O Si O O O O O Si O Si O O O O O Si O Si O Si O O O O O O O O O Si O Si Si Si Si O Si O O O O O Si Si O O O O O O Si O Hf O Hf O O O O O O O O O Hf O Hf Hf O O O O O O Hf Hf O Hf Hf O O O O O O Hf Hf O Hf Hf Hf O O Hf O Hf O O Hf O Hf O O Hf Hf O Hf O O O O O O Hf O O O O Hf O Hf O O Mg Mg Li Li Mg O O O O Li Mg O Li O", "tags": "01100001000110100010110101011010010101101011100000010111000111101101010122212111112121121221121211112112222111212221222222221211222111221122111111111111111111", "positions_angstrom": [[4.136, 7.156, 6.544], [5.7, 10.041, 14.041], [7.6, 1.93, 11.053], [8.192, 3.64, 8.862], [0.783, 10.255, 6.196], [3.46, 0.611, 9.228], [5.888, 6.121, 8.762], [4.14, 6.303, 11.69], [10.328, 5.417, 8.141], [1.398, 2.364, 6.689], [1.23, 7.497, 6.115], [3.137, 9.255, 15.394], [6.734, 8.822, 14.118], [1.045, 3.868, 6.265], [2.558, 2.735, 10.291], [9.166, 0.664, 9.061], [3.33, 0.616, 7.62], [4.938, 7.411, 9.159], [2.167, 0.071, 15.364], [4.761, 0.127, 7.081], [4.134, 2.173, 13.611], [7.558, 5.384, 13.751], [5.347, 4.935, 7.74], [3.01, 0.42, 11.823], [4.253, 4.158, 8.65], [4.149, 9.451, 14.08], [7.31, 9.97, 7.297], [1.353, 6.42, 10.07], [9.288, 8.005, 11.24], [4.71, 5.647, 6.425], [8.248, 3.222, 10.441], [0.608, 2.029, 8.07], [0.932, 1.259, 5.56], [0.965, 0.711, 10.284], [3.703, 7.352, 8.103], [3.677, 4.966, 10.975], [5.804, 9.42, 7.365], [4.992, 2.679, 11.017], [7.249, 5.779, 12.213], [8.168, 1.87, 6.915], [10.406, 1.608, 9.484], [9.794, 10.191, 6.792], [5.929, 0.519, 15.311], [5.901, 0.467, 12.653], [2.752, 6.837, 12.38], [0.265, 6.257, 5.672], [1.03, 7.616, 7.744], [5.348, 8.243, 6.297], [2.071, 10.156, 7.214], [5.714, 8.797, 8.869], [7.937, 3.423, 7.289], [9.925, 2.836, 10.521], [8.584, 0.428, 7.539], [2.525, 1.095, 10.475], [3.923, 3.602, 10.177], [1.262, 6.358, 11.704], [6.418, 3.913, 7.112], [10.377, 4.962, 6.578], [2.784, 7.264, 5.687], [4.429, 7.569, 10.676], [0.198, 7.591, 12.086], [5.613, 6.033, 12.289], [8.972, 3.223, 13.888], [0.256, 6.779, 8.909], [5.315, 2.113, 12.533], [8.036, 7.098, 11.78], [2.973, 2.084, 6.991], [9.562, 7.551, 9.669], [0.846, 8.879, 5.345], [7.798, 4.585, 11.23], [8.918, 4.305, 6.334], [7.519, 3.81, 14.155], [3.653, 0.469, 22.591], [10.273, 7.467, 21.128], [6.139, 2.218, 20.828], [8.804, 5.636, 18.481], [6.137, 5.717, 20.835], [4.625, 7.539, 18.972], [2.057, 5.519, 16.75], [7.506, 0.734, 18.385], [6.447, 3.028, 13.223], [0.804, 1.978, 13.685], [0.888, 9.216, 20.835], [9.986, 7.83, 15.306], [0.886, 5.718, 20.841], [0.888, 7.228, 16.748], [10.142, 3.904, 18.989], [2.36, 2.218, 22.22], [5.847, 0.231, 17.31], [8.902, 3.966, 22.596], [8.862, 2.223, 20.632], [1.351, 9.125, 17.45], [6.915, 3.606, 15.646], [3.615, 2.224, 20.636], [4.756, 0.324, 18.987], [10.273, 3.967, 21.125], [3.514, 2.254, 18.503], [4.693, 5.661, 16.927], [0.962, 3.948, 17.338], [8.868, 2.229, 18.526], [6.138, 9.216, 20.832], [2.077, 7.234, 18.63], [7.172, 6.061, 17.568], [3.614, 9.215, 20.639], [3.651, 3.967, 22.594], [8.86, 5.716, 20.639], [2.359, 5.716, 22.224], [3.1, 9.033, 18.632], [4.112, 9.337, 16.77], [1.009, 0.576, 17.114], [2.359, 9.216, 22.223], [8.459, 9.11, 15.209], [8.902, 0.47, 22.586], [8.9, 7.467, 22.598], [7.608, 9.216, 22.22], [9.604, 7.583, 18.693], [10.276, 0.468, 21.119], [6.46, 3.966, 22.645], [3.61, 5.716, 20.638], [7.61, 2.218, 22.216], [3.65, 7.466, 22.593], [5.026, 0.468, 21.121], [6.463, 0.469, 22.646], [1.21, 3.966, 22.652], [3.433, 5.729, 18.457], [7.608, 5.716, 22.223], [7.647, 3.776, 18.531], [6.075, 4.32, 17.322], [1.213, 0.468, 22.646], [1.21, 7.469, 22.655], [6.46, 7.468, 22.648], [8.762, 0.177, 14.113], [10.08, 5.523, 16.971], [2.316, 3.969, 18.818], [5.022, 3.967, 21.12], [8.862, 9.213, 20.637], [4.831, 4.011, 19.003], [2.159, 2.334, 16.905], [0.888, 2.219, 20.832], [5.023, 7.465, 21.122], [10.091, 0.508, 18.986], [8.779, 9.46, 18.404], [7.222, 9.051, 17.068], [2.315, 0.539, 18.672], [0.054, 3.341, 12.602], [2.483, 1.185, 13.622], [5.216, 2.338, 15.18], [5.807, 7.315, 17.387], [9.758, 1.712, 14.748], [10.068, 2.273, 16.819], [9.579, 10.122, 16.68], [5.09, 2.202, 17.165], [2.269, 7.901, 15.289], [0.77, 7.966, 13.908], [8.027, 0.438, 12.209], [0.784, 5.022, 12.337], [3.923, 9.337, 11.74], [8.939, 9.5, 11.449]]}, "structure_after_r2SCAN": {"cell_angstrom": [10.5, 10.5, 28.0], "elements": "Si Si O O Si O O Si O Si Si Si O O O O Si Si O O O O Si O O O O O Si O Si O O O O O Si O Si O Si O O O O O O O O O Si O Si Si Si Si O Si O O O O O Si Si O O O O O O Si O Hf O Hf O O O O O O O O O Hf O Hf Hf O O O O O O Hf Hf O Hf Hf O O O O O O Hf Hf O Hf Hf Hf O O Hf O Hf O O Hf O Hf O O Hf Hf O Hf O O O O O O Hf O O O O Hf O Hf O O Mg Mg Li Li Mg O O O O Li Mg O Li O", "tags": "01100001000110100010110101011010010101101011100000010111000111101101010122212111112121121221121211112112222111212221222222221211222111221122111111111111111111", "positions_angstrom": [[4.136, 7.156, 6.544], [5.943, 10.134, 13.913], [7.611, 2.059, 11.118], [8.192, 3.64, 8.862], [0.783, 10.255, 6.196], [3.46, 0.611, 9.228], [5.888, 6.121, 8.762], [4.196, 6.304, 11.705], [10.328, 5.417, 8.141], [1.398, 2.364, 6.689], [1.23, 7.497, 6.115], [3.44, 9.397, 15.28], [6.993, 8.932, 14.045], [1.045, 3.868, 6.265], [2.639, 2.713, 10.396], [9.166, 0.664, 9.061], [3.33, 0.616, 7.62], [4.938, 7.411, 9.159], [2.526, 0.245, 15.261], [4.761, 0.127, 7.081], [4.356, 2.198, 13.399], [7.726, 5.503, 13.699], [5.347, 4.935, 7.74], [3.012, 0.328, 11.819], [4.253, 4.158, 8.65], [4.413, 9.493, 13.937], [7.31, 9.97, 7.297], [1.381, 6.424, 10.046], [9.357, 8.06, 11.215], [4.71, 5.647, 6.425], [8.293, 3.314, 10.445], [0.608, 2.029, 8.07], [0.932, 1.259, 5.56], [0.978, 0.742, 10.295], [3.703, 7.352, 8.103], [3.724, 4.96, 11.013], [5.804, 9.42, 7.365], [5.167, 2.752, 10.89], [7.316, 5.887, 12.182], [8.168, 1.87, 6.915], [10.413, 1.605, 9.474], [9.794, 10.191, 6.792], [6.116, 0.65, 15.162], [6.151, 0.543, 12.539], [2.804, 6.9, 12.362], [0.265, 6.257, 5.672], [1.03, 7.616, 7.744], [5.348, 8.243, 6.297], [2.071, 10.156, 7.214], [5.714, 8.797, 8.869], [7.937, 3.423, 7.289], [9.949, 2.85, 10.503], [8.584, 0.428, 7.539], [2.555, 1.062, 10.494], [3.979, 3.61, 10.182], [1.321, 6.387, 11.677], [6.418, 3.913, 7.112], [10.377, 4.962, 6.578], [2.784, 7.264, 5.687], [4.459, 7.556, 10.678], [0.25, 7.605, 12.059], [5.676, 6.07, 12.307], [9.154, 3.298, 13.668], [0.256, 6.779, 8.909], [5.599, 2.186, 12.379], [8.049, 7.229, 11.735], [2.973, 2.084, 6.991], [9.577, 7.57, 9.654], [0.846, 8.879, 5.345], [7.865, 4.706, 11.18], [8.918, 4.305, 6.334], [7.75, 3.918, 14.053], [3.986, 0.72, 22.423], [10.606, 7.717, 20.959], [6.472, 2.468, 20.659], [9.116, 5.878, 18.31], [6.47, 5.967, 20.666], [4.953, 7.771, 18.811], [2.37, 5.77, 16.628], [7.836, 0.994, 18.189], [6.558, 3.19, 13.233], [1.005, 2.062, 13.69], [1.221, 9.466, 20.667], [10.26, 8.041, 15.2], [1.218, 5.968, 20.672], [1.164, 7.46, 16.646], [10.476, 4.151, 18.829], [2.693, 2.468, 22.051], [6.163, 0.466, 17.163], [9.235, 4.216, 22.428], [9.195, 2.473, 20.464], [1.628, 9.367, 17.337], [7.322, 3.692, 15.598], [3.948, 2.475, 20.467], [5.077, 0.554, 18.825], [10.606, 4.218, 20.956], [3.83, 2.491, 18.326], [5.017, 5.867, 16.745], [1.292, 4.187, 17.173], [9.182, 2.49, 18.366], [6.471, 9.467, 20.664], [2.399, 7.472, 18.497], [7.495, 6.303, 17.387], [3.947, 9.466, 20.47], [3.984, 4.217, 22.426], [9.193, 5.967, 20.471], [2.692, 5.966, 22.056], [3.404, 9.268, 18.487], [4.421, 9.479, 16.636], [1.339, 0.819, 16.92], [2.692, 9.466, 22.054], [8.718, 9.288, 15.088], [9.235, 0.72, 22.418], [9.233, 7.718, 22.429], [7.941, 9.466, 22.052], [9.946, 7.826, 18.507], [10.609, 0.718, 20.951], [6.793, 4.216, 22.477], [3.943, 5.967, 20.469], [7.943, 2.468, 22.048], [3.983, 7.717, 22.424], [5.359, 0.718, 20.953], [6.796, 0.72, 22.477], [1.543, 4.216, 22.483], [3.764, 5.969, 18.285], [7.941, 5.966, 22.054], [7.964, 4.043, 18.414], [6.409, 4.548, 17.171], [1.546, 0.719, 22.477], [1.543, 7.72, 22.487], [6.793, 7.718, 22.48], [8.92, 0.366, 14.006], [10.384, 5.736, 16.807], [2.645, 4.2, 18.657], [5.355, 4.217, 20.952], [9.195, 9.464, 20.469], [5.164, 4.257, 18.836], [2.49, 2.58, 16.723], [1.221, 2.469, 20.664], [5.356, 7.715, 20.953], [10.413, 0.772, 18.822], [9.131, 9.723, 18.225], [7.55, 9.284, 16.939], [2.64, 0.784, 18.484], [0.265, 3.325, 12.484], [2.69, 1.309, 13.533], [5.446, 2.503, 14.97], [6.11, 7.553, 17.171], [9.921, 1.868, 14.698], [10.373, 2.519, 16.677], [9.897, 10.385, 16.49], [5.398, 2.42, 17.0], [2.516, 8.089, 15.173], [1.01, 8.1, 13.792], [8.208, 0.523, 12.131], [0.902, 5.043, 12.321], [3.763, 9.165, 11.931], [9.122, 9.576, 11.421]]}, "run_times": ["melt and quench of 2 cells with the learned potential PET-MAD, 64 runs (158 atoms): 2,810 to 4,881 s each on 4 vCPUs (AMD EPYC, Intel Xeon).", "r²SCAN relaxation, 128 runs (158 atoms): 86 to 916 s each on 16 vCPUs (AMD EPYC, Intel Xeon).", "HSE06 single point, 4 runs (158 atoms): 367 to 1,049 s each on 16 vCPUs (AMD EPYC, Intel Xeon)."]}